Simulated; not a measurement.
{"formula": "PtInF6", "space_group": "P-1", "property": "electronic permittivity and Born charges", "method": {"name": "HSE06 perturbation theory, with the ions held, on the structure from r²SCAN, in its magnetic order", "program": "dft", "known_error": "In our tests of HSE06 on 15 magnetic insulators, beside four in which it gave no value or didn't finish, the electronic permittivity was typically 6% from the measured one, and no crystal's mean error was much over 10%, except in two compounds of Eu, whose values were 20 and 51% too high, but no tested crystal had a moment on a 4d or 5d metal."}, "notes": ["The indices and the reflectance, at normal incidence, hold well below the gap and above the vibrations, and the polarisability is by Clausius and Mossotti's relation. A single permittivity is a mean over directions, and the single index and the reflectance follow from the mean electronic permittivity. The principal indices are listed lowest first, and the birefringence is their spread.", "Tensors have x along a and y in the plane of a and b, and a Born tensor is that of the atom at its site's listed position, with a row for each direction of the field. An element's sites are numbered in the structure's order.", "The structure's stability wasn't tested in HSE06.", "The values leave out spin–orbit coupling.", "The remaining notes are on the crystal's structure and ground state.", "With spin–orbit coupling a gap in r²SCAN is usually too narrow, so it needn't be nearer the real one than the gap without.", "The magnetic orders were compared without spin–orbit coupling, which is strong on Pt, and can change which is lowest.", "r²SCAN can choose the wrong magnetic order, or give one to a crystal that really has none."], "caution": "Some of these results are doubtful; see the notes after them.", "values": {"electronic_permittivity": 2.69, "refractive_index": 1.64, "principal_refractive_indices": [1.614, 1.615, 1.687], "birefringence": 0.073, "reflectance_below_the_gap": 0.059, "electronic_polarisability_Å3_per_formula_unit": 9.53, "electronic_permittivity_tensor": [[2.64, -0.03, -0.08], [-0.03, 2.63, 0.07], [-0.08, 0.07, 2.79]], "born_charges_e": [{"site": "Pt", "mean": 3.0, "tensor": [[2.94, -0.18, 0.05], [0.42, 2.85, -0.03], [0.01, -0.08, 3.19]]}, {"site": "In", "mean": 3.61, "tensor": [[3.44, 0.61, 0.02], [-0.54, 3.48, 0.01], [0.01, -0.02, 3.89]]}, {"site": "F1", "mean": -1.07, "tensor": [[-1.32, -0.35, -0.76], [-0.3, -0.72, -0.36], [-0.73, -0.38, -1.18]]}, {"site": "F2", "mean": -1.06, "tensor": [[-0.61, -0.17, 0.16], [-0.1, -1.43, 0.81], [0.15, 0.79, -1.16]]}, {"site": "F3", "mean": -1.16, "tensor": [[-1.27, 0.31, 0.56], [0.45, -1.02, -0.44], [0.57, -0.36, -1.2]]}]}, "structure": {"cell": {"a": 5.022, "b": 5.111, "c": 5.601, "alpha": 89.51, "beta": 64.25, "gamma": 62.04}, "sites": [["Pt", "1a", 0, 0, 0], ["In", "1g", 0, 0.5, 0.5], ["F", "2i", 0.1462, 0.0969, 0.2463], ["F", "2i", 0.1668, 0.2333, 0.7544], ["F", "2i", 0.4807, 0.4216, 0.2618]], "relaxed_in": "r²SCAN", "starting_structure": "a calculated one from the Alexandria database"}, "ground_state": {"method": "r²SCAN", "program": "dft", "energy_above_hull_meV_per_atom": 71, "magnetic_order": "antiferromagnetic"}, "notes_on_the_results": {"notes": ["Where the gap without exact exchange is narrow or closed, as it is here, HSE06's electronic permittivity can be far off.", "The remaining notes are on the crystal's structure and ground state.", "Without a U, the gap in r²SCAN of a compound with moments on an open d shell can be several times too narrow."]}, "run_times": {"this_property": ["HSE06 single point (16 atoms, 36 k-points, spin-polarised): 38 s on 16 vCPUs (Intel Xeon).", "HSE06 DFPT permittivity and Born charges with their ground state (16 atoms, 36 k-points, further k-points of its own for the field's response, spin-polarised): 6.6 min on 32 vCPUs (Intel Xeon).", "Together these used 3.7 vCPU-hours."]}}